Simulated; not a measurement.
{"formula": "Sr5(O2)(PO4)3", "space_group": "P6_3/m", "property": "lattice thermal conductivity", "of": {"temperature_K": 300}, "method": {"name": "the phonons' Boltzmann equation with three-phonon, four-phonon and isotope scattering but none by electrons or spins, and wave-like tunnelling between branches, on forces from r²SCAN", "program": "The DFT code, phono3py 4.13 and FourPhonon 1.3, with our own scripts for the force constants", "known_error": "In our test of r²SCAN near 300 K on 7 crystals with such strongly damped phonons, it was typically a factor of 1.4 from the measured value, and mostly too low. None of those was a metal or a magnet, or held hydrogen."}, "notes": ["The crystal is taken as perfectly ordered, and any mixing of its elements on one kind of site, as in a solid solution, would usually lower the conductivity, and greatly if their masses differ widely.", "The conductivity is a mean over directions, for the perfect lattice as it is at 0 K, whether or not that survives to this temperature.", "The force constants were fitted to the forces in 16 randomly displaced supercells, without the long-range forces of Born charges, which need a gap.", "In r²SCAN the crystal has no gap, or one of under 0.1 eV. Heat that electrons carry, which is most of a good metal's, is left out, and so is their scattering of phonons. In our test, InAs, InSb and black phosphorus, whose calculated gaps are under 0.1 eV, came within 13% of their measured conductivities. Cu, TiC and θ-TaN came within 15% of the lattice's part in published calculations that have that scattering, but W was 4 times as high. Al was about 2 to 3.5 times as high as published even without it. TiN, HfN, TaC and NbC, which were checked for their high values, were 4 to 9 times as high as published lattice parts.", "The strongest bonds set the cubic forces' share, which says little of a loosely held atom.", "The carriers' medians are weighted by the heat that each mode carries, and that of the free path needn't be the product of the other two. These medians follow whichever modes still carry the heat, so more scattering can raise them.", "Branches are counted from the lowest at each wavevector.", "The phonons' mesh has 125 wavevectors, and a listed mode's share of the heat is that of all its equivalent wavevectors together. The modes nearest Γ also stand for the longer waves that the mesh misses, so their shares, and those of the lowest frequencies, depend on the mesh. The four-phonon rates are sampled at random, so the lifetime and share of a mode that is scattered mostly that way can be far off.", "Tunnelling between branches is in the conductivity, and is left out of the shares of the heat and of the medians.", "An element's sites are numbered in the order in which the structure lists them.", "The heat capacity and the diffusivity too are the vibrations' alone.", "The supercells' electrons are smeared by 0.2 eV, which weakens any anomaly that comes from the Fermi surface.", "Wavevectors q are in the reciprocal axes of the conventional cell.", "The remaining notes are on the crystal's structure and ground state.", "r²SCAN can give a metal moments that are too large, or that the real one lacks, and can choose the wrong order."], "caution": "Some of these results are doubtful; see the notes after them.", "values": {"conductivity_W_per_m_K": 1.6, "conductivity_by_axis_W_per_m_K": {"a": 1.3, "b": 1.3, "c": 2.1}, "isotopically_pure_conductivity_W_per_m_K": 1.6, "conductivity_in_100_nm_grains_W_per_m_K": 1.3, "conductivity_by_axis_within_one_100_nm_grain_W_per_m_K": {"a": 1.1, "b": 1.1, "c": 1.9}, "frequency_below_which_heat_is_carried_in_100_nm_grains_cm-1": {"50%": 57, "90%": 204}, "percent_of_heat_by_the_lowest_three_branches_in_100_nm_grains": 61, "lattice_thermal_diffusivity_mm2_per_s": 0.71, "isochoric_heat_capacity_MJ_per_m3_K": 2.18, "heat_carriers": {"median_free_path_nm": 14, "median_speed_km_per_s": 2.9, "median_lifetime_ps": 5.1, "percent_of_heat_capacity_that_carries_half_the_heat": 0.45}, "frequency_below_which_heat_is_carried_cm-1": {"50%": 48, "90%": 201}, "percent_of_heat_by_frequency_cm-1": {"0 to 50": 50, "50 to 100": 26, "100 to 150": 10, "150 to 200": 3, "200 to 250": 5, "250 to 300": 4, "over 300": 2}, "percent_of_heat_by_branch": {"1": 20, "2": 31, "3": 17, "4": 2, "5": 2, "6": 0, "7 to 132": 28}, "modes_that_carry_the_most_heat": [{"branch": 3, "at": "q = (1/5, 0, 0)", "equivalent_wavevectors": 6, "frequency_cm-1": 43, "speed_km_per_s": 5.2, "lifetime_ps": 7.8, "percent_of_heat": 11.0}, {"branch": 2, "at": "q = (1/5, 0, 0)", "equivalent_wavevectors": 6, "frequency_cm-1": 24, "speed_km_per_s": 3.0, "lifetime_ps": 22, "percent_of_heat": 9.9}, {"branch": 1, "at": "q = (1/5, 0, 1/5)", "equivalent_wavevectors": 12, "frequency_cm-1": 37, "speed_km_per_s": 2.9, "lifetime_ps": 8.2, "percent_of_heat": 7.1}, {"branch": 2, "at": "q = (1/5, 0, 1/5)", "equivalent_wavevectors": 12, "frequency_cm-1": 39, "speed_km_per_s": 3.0, "lifetime_ps": 6.7, "percent_of_heat": 6.4}, {"branch": 3, "at": "q = (0, 0, 1/5)", "equivalent_wavevectors": 2, "frequency_cm-1": 57, "speed_km_per_s": 5.8, "lifetime_ps": 6.9, "percent_of_heat": 5.4}, {"branch": 1, "at": "q = (0, 0, 1/5)", "equivalent_wavevectors": 2, "frequency_cm-1": 29, "speed_km_per_s": 3.1, "lifetime_ps": 14, "percent_of_heat": 3.2}, {"branch": 2, "at": "q = (0, 0, 1/5)", "equivalent_wavevectors": 2, "frequency_cm-1": 29, "speed_km_per_s": 3.1, "lifetime_ps": 14, "percent_of_heat": 3.2}, {"branch": 2, "at": "q = (1/5, 1/5, 0)", "equivalent_wavevectors": 6, "frequency_cm-1": 41, "speed_km_per_s": 3.0, "lifetime_ps": 7.8, "percent_of_heat": 2.9}], "heat_capacity_weighted_anharmonic_linewidth_percent_of_frequency": 5.1, "cubic_forces_at_classical_thermal_displacements_percent_of_harmonic": 14, "four_phonon_percent_of_heat_carrying_phonons_scattering": 16, "tunnelling_percent_of_conductivity": 32}, "structure": {"cell": {"a": 9.777, "c": 7.273}, "sites": [["Sr", "4f", "1/3", "2/3", 0.0001], ["Sr", "6h", 0.0121, 0.2553, 0.25], ["P", "6h", 0.4026, 0.3694, 0.25], ["O", "4e", 0, 0, 0.0908], ["O", "6h", 0.1477, 0.6673, 0.25], ["O", "6h", 0.5344, 0.1196, 0.25], ["O", "12i", 0.0866, 0.3492, 0.5782]], "relaxed_in": "r²SCAN", "starting_structure": "a calculated one from the Alexandria database"}, "ground_state": {"method": "r²SCAN", "program": "dft", "energy_above_hull_meV_per_atom": 0, "magnetic_order": "antiferromagnetic"}, "notes_on_the_results": {"notes": ["The forces are those of the antiferromagnetic state that was calculated, at 0 K. Its spins then have less symmetry than the crystal, so the fit averages the force constants over their domains, and misses the harmonic forces by 2.2%. Heat that the spins carry is left out, and so is their scattering of phonons. That scattering would lower the lattice's part, above all where the spins are disordered.", "The conductivity would be 15% higher without four-phonon scattering, and unchanged in the relaxation-time approximation.", "Our own correction for the longest sound waves, which phono3py's mesh samples poorly, gives 14% of the conductivity.", "The grains' walls are taken to scatter every phonon. The conductivity in grains includes 0.50 W/(m K) of tunnelling, which was calculated again with the walls' scattering added to the modes' widths. The values by axis within one grain include tunnelling.", "Tunnelling isn't calculated again for the mean values without four-phonon scattering and with one isotope of each element, but is held at 0.50 W/(m K).", "By the fitted force constants, the lowest optical mode at Γ is 46 cm⁻¹, with 52% of its kinetic energy on Sr (41% on Sr1 and 11% on Sr2) and 47% on O (29% on O4 and 12% on O3); and the lowest mode of the waves that double the cell, at M, is 51 cm⁻¹, moving the atoms mostly along c, with 63% of its kinetic energy on Sr (37% on Sr2 and 26% on Sr1), 26% on O (11% on O4) and 11% on P. A mode can be low because its atoms are heavy, so these shares needn't show which atom is held most loosely.", "At 300 K its phonons are strongly damped. Heat then also shifts their frequencies, which is left out, and can change the value by a third or more.", "The fitted force constants give no imaginary phonon.", "Its harmonic spectrum, by frozen waves, isn't settled, since shifts of the atoms by about 0.003 Å changed the energy or the moments by more than harmonic forces allow. So its stability isn't known, and the same may have spoilt the numbers here.", "The remaining notes are on the crystal's structure and ground state.", "The crystal's O₂ or O₃ groups have unpaired electrons, which r²SCAN spreads into a band. The superoxides of K, Rb and Cs are really insulators (Kováčik et al., 2012, arXiv:1206.1423), and this crystal may well be one too."]}, "run_times": {"this_property": ["Drawing of randomly displaced supercells: 8 s on 4 vCPUs (AMD EPYC).", "r²SCAN single point, 8 runs (440 atoms, spin-polarised): from 20 min to 52 min (both of those: 2×2×2 k-mesh) on 32 vCPUs, summing to 4.5 h.", "r²SCAN single point, 10 runs (spin-polarised): from 13 min (352 atoms, 4 k-points) to 39 min (352 atoms, 2×2×2 k-mesh) on 16 vCPUs (AMD EPYC), summing to 3.3 h.", "r²SCAN single point, out of memory, 2 runs (440 atoms, 16 k-points, spin-polarised): 13 to 17 s each on 16 vCPUs (AMD EPYC).", "phono3py and FourPhonon, phonon Boltzmann transport with three-phonon scattering and randomly sampled four-phonon processes, after a fit of force constants to given forces (44 atoms, 125 three-phonon q-points): 8.5 min on 16 vCPUs (AMD EPYC).", "Together these used 200 vCPU-hours."]}}